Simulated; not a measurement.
{"formula": "Sr2HfO4", "space_group": "I4/mmm", "property": "point defect", "of": {"defect": "interstitial Sr"}, "method": {"name": "r²SCAN supercell at one k-point, searched from several starting structures in PBEsol, corrected for its size, and set against HSE06's band edges", "program": "VASP 6.6.1, with our DFT code for the band edges and the permittivity, and pydefect 0.10.1 for the correction"}, "notes": ["Charges from +2 to 0 were calculated, in a supercell of 63 atoms whose images lie 10.8 Å apart. There, at one mean-value k-point, away from Γ, VASP relaxed six defect structures with PBEsol, and then, with r²SCAN, the best at each charge that the defect held. A relaxation stops, often at its first step in the second functional, once it is predicted to gain under 4 meV more in the first or 8 meV in the second, and that gain is counted. One that runs out of steps may have up to 50 meV left. The size correction (after Kumagai and Oba) uses a static permittivity of 16 to 92 by axis.", "Only its likeliest places were calculated, so a lower one may have been missed. Only the nearest neighbours are listed, so longer bonds may be left out. HSE06 often makes so wide a gap too narrow, by a few tenths of an eV or, in the widest, by over 2 eV, so levels may lie further from one edge or both than is given, and one just inside the true gap may be missed. The edges' error also passes into the formation energies of charged states, and of those with a shallow or localised carrier.", "The remaining notes are on the crystal's structure and ground state.", "The gap in r²SCAN is typically 20 to 30% too narrow, by our tests."], "caution": "Some of these results are doubtful; see the notes after them.", "structure": {"cell": {"a": 4.09, "c": 12.745}, "sites": [["Sr", "4e", 0, 0, 0.3526], ["Hf", "2a", 0, 0, 0], ["O", "4c", 0, 0.5, 0], ["O", "4e", 0, 0, 0.1643]], "relaxed_in": "r²SCAN", "starting_structure": "a calculated one from the Materials Project"}, "values": {"host_band_gap_eV": 5.27, "stable_charges": [2, 1], "further_charges_may_be_stable": true, "transition_levels": [{"charges": "+2/+1", "above_valence_band_eV": null, "below_conduction_band_eV": null}], "formation_energy_with_fermi_level_at_valence_band_top_eV": {"+2": -5.01, "+1": null}, "formation_energy_with_fermi_level_in_mid_gap_eV": 0.26, "growth_for_these_energies": {"favours_the_defect": "most", "chemical_potentials_from_elements_at_0_K_eV": {"Sr": 0.0}, "in_equilibrium_with": ["the phases into which the crystal would decompose, in its place", "elemental Sr"]}, "opposite_growth": {"chemical_potentials_from_elements_at_0_K_eV": {"Sr": -4.85}, "in_equilibrium_with": ["the phases into which the crystal would decompose, in its place", "O₂ gas at 1000 K and 1 bar", "solid SrO from the Materials Project"], "adds_to_formation_energy_eV": 4.85}, "unpaired_electrons": {"+2": 0, "+1": 1}}, "ground_state": {"method": "r²SCAN", "program": "our DFT code", "energy_above_hull_meV_per_atom": 25, "magnetic_order": "none"}, "notes_on_the_results": {"notes": ["The perfect crystal gains by a distortion that a defect or a carrier set off in another calculation, so it is probably unstable at 0 K, and these numbers are for the undistorted form.", "Aligned by the mean electrostatic potential, HSE06's valence-band top lies 0.69 eV below r²SCAN's, and its conduction-band bottom 0.33 eV above r²SCAN's, whose gap is 4.25 eV with the supercell's settings. These values leave out spin–orbit coupling, which hardly changes the ground state's gap. Unless it is said below, a deep level stays put while those edges move, so its depth changes by that edge's shift.", "It isn't known whether the defect can turn negative.", "At a charge of +2, it has 6 O at 2.48 to 2.64 Å and 4 Sr at 2.89 Å. At a charge of +1 the defect has the localised electron. 37% of its orbital is on one Sr. The Sr's 6 bonds to O, of 2.48 to 2.64 Å, lengthen by between 0.13 and 0.19 Å.", "These energies put the crystal 25 meV per atom above its competing phases of other formulas, which is within the functional's error, so it is taken as level with them, which narrows the chemical potentials' range or fixes them.", "These further numbers aren't settled. By r²SCAN's own states, at +2, +1 and 0, without the trapped one, (+1/0) lies 0.06 eV inside the conduction band. A carrier in a wide orbital is counted from its band edge there, and moves with it from r²SCAN to HSE06. The energy of so spread an electron depends on the cell. At its one k-point, the perfect crystal's lowest empty level lies 0.57 eV above the conduction-band bottom. The distortion that traps the electron costs 1.53 eV, so that its light would peak at 3.64 eV.", "At a charge of +1 the electron is loosely trapped. In our tests such ones came out up to 1.1 eV deeper than in HSE06, so that charge's energy and levels aren't settled. Whether a charge more negative than +1 is stable isn't known, since that turns on an energy that this method can't give.", "These numbers aren't settled, and are only for information. With the Fermi level at the valence-band top, the formation energy came out at 0.16 eV at a charge of +1 and 5.43 eV or less at 0. A bound isn't a run's energy, but that of the next charge with a weakly bound carrier added. A localised carrier's energy is from an orbital of the distorted cell without it, and moves with its band edge from r²SCAN to HSE06. Counted from the valence-band top, the runs put the level (+2/+1) at 5.17 eV.", "O₂ is taken as no richer than at 1000 K and 1 bar, and all else is at 0 K. With the Fermi level less than 2.50 eV above the valence-band top its energy is below zero, so it would form until it had pushed the Fermi level back.", "The remaining notes are on the crystal's structure and ground state.", "Another structure of this formula, one from the Materials Project in space group P4_2/ncm, lies 13 meV per atom below the crystal."], "on_the_method": {"known_error": "This sort of defect wasn't checked systematically, but donors' levels deeper than 0.1 eV were 0.4 eV from measured ones on average, and anion vacancies' 0.6 eV; formation energies were 0.5 eV off for Schottky and Frenkel pairs, nearly all in halides, and a like calculation of neutral oxygen vacancies was 0.8 eV off."}}, "run_times": {"this_property": ["Our DFT code, r²SCAN single point (7 atoms, 100 k-points): 8 s on 4 vCPUs (AMD EPYC).", "Our DFT code, HSE06 single point with band energies (7 atoms, 75 k-points, bands at 3 k-points): 24 s on 16 vCPUs (AMD EPYC).", "Our DFT code, r²SCAN single point with band energies (7 atoms, 243 k-points, bands at 4 k-points): 8 s on 4 vCPUs (AMD EPYC).", "Our DFT code, r²SCAN DFPT Γ-point phonons, permittivity and Born charges with their ground state (7 atoms, 100 k-points, further k-points of its own for the field's response): 38 s on 4 vCPUs (AMD EPYC).", "pydefect, finite-size charge corrections, 9 runs: 2 to 3 s each on 4 vCPUs (AMD EPYC), summing to 20 s.", "Its runs, timed or not, include those on the perfect crystal, and any on an element, but not those behind its hull of competing phases."]}}